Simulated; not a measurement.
{"formula": "Nb3Te", "space_group": "Pm-3n", "property": "optical response and colour of a metal", "method": {"name": "r²SCAN", "program": "dft", "known_error": "In our tests on 21 metals, its reflectance near 633 nm missed the measured one by 4 percentage points in the median, but by 19 to 28 in copper, TiN and AuAl₂, and in an earlier test by 38 in VN."}, "notes": ["The spectrum is that of independent particles, without local fields or spin–orbit coupling. The free electrons' damping isn't calculated, but taken as 0.1 eV. The transitions between bands are smeared by 0.1 eV, and their lifetimes, which would smooth peaks and dips, are left out.", "A reflectance is a flat surface's at normal incidence, and the colour is that of its mirror reflection in daylight. They and ε are means over polarisations. The film is free-standing and has that mean ε, and the sunlight is AM1.5G. The sphere is far smaller than the wavelength, and a value for a range is a mean over photon energy. The dip is the lowest clear local minimum from 390 to 750 nm, and its place is only rough.", "The lowest plasmon is taken as the first energy at which ε₁ rises through zero with an ε₂ under 2, or under 5 if that zero is sharp. The strongest peak of energy loss can lie far higher. Over 8 eV ε₁ often grazes zero, so the plasmon can be many eV wide, and another zero could have counted. Its energy hasn't been tested against measurement.", "The remaining notes are on the crystal's structure and ground state.", "The measured crystal that matches it was made under high pressure, and may be only metastable at normal pressure."], "structure": {"cell": {"a": 5.269}, "sites": [["Nb", "6c", 0.25, 0, 0.5], ["Te", "2a", 0, 0, 0]], "relaxed_in": "r²SCAN", "starting_structure": "a measured one from the Crystallography Open Database"}, "values": {"unscreened_plasma_energy_of_free_electrons_eV": 4.59, "lowest_plasmon_eV": 20.59, "interband_onset_eV": null, "reflectance_percent": {"450 nm": 56, "550 nm": 63, "633 nm": 63, "650 nm": 62}, "permittivity_at_633_nm": {"ε1": 7.8, "ε2": 43}, "dip_in_reflectance": {"wavelength_nm": 440, "reflectance_percent": 56}, "interband_ε2": {"0.5 eV": 34, "0.75 eV": 27, "1 eV": 32, "1.25 eV": 40, "1.5 eV": 40, "2 eV": 43, "3 eV": 27, "5 eV": 7.5}, "colour_CIELAB": {"L*": 83, "a*": -2, "b*": 5, "C*": 5}, "sunlight_absorbed_by_an_opaque_piece_percent": 39, "daylight_through_a_10_nm_film_percent": 11, "absorption_of_a_small_sphere_in_water_um2_per_um3": {"400 to 700 nm": 8.7, "700 to 1350 nm": 3.0}, "mean_interband_ε2_from_800_to_2500_nm": 34}, "ground_state": {"method": "r²SCAN", "program": "dft", "energy_above_hull_meV_per_atom": 29, "magnetic_order": "none"}, "notes_on_the_results": {"notes": ["The mean ε₁ first rises through zero at 0.73 eV, but with an ε₂ of 32 that is too damped to count as a plasmon. The lowest zero that is sharp, or has little loss, is the plasmon at 20.59 eV.", "Up to 8 eV, the mean ε₂ of the transitions between bands has local peaks of 46 at 1.4 eV and 9.9 at 5.8 eV. It is already over 1 at 0.3 eV, the lowest energy that is looked at, so no onset is given. A clear window, in which it stays under 1 just above the plasmon, is looked for only where the plasmon lies under 5 eV.", "The absorption of a small sphere of it in water has no strong, clear peak between 0.5 and 5 eV, but rises to 69 μm² per μm³ by 5 eV. The sphere's plasmon needs ε₁ near −3.5 and a small ε₂."]}, "run_times": {"this_property": ["r²SCAN single point with independent-particle optics (8 atoms, 500 k-points, 74 empty bands): 2.8 min on 4 vCPUs (AMD EPYC)."]}}